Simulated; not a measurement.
{"formula": "LaCdB5O10", "space_group": "P2_1/c", "property": "effective masses", "method": {"name": "r²SCAN without spin–orbit coupling or phonons, as the bare bands' conductivity masses, averaged over each edge's carriers at 300 K", "program": "The DFT code and BoltzTraP2 26.3.1"}, "notes": ["A carrier's mass is the harmonic mean over directions.", "The distance to the next band is the least at one k-point, among the states within 0.1 eV of the edge.", "A density-of-states mass gives the effective density of states at 300 K, and can lie under the conductivity mass where a band isn't parabolic.", "Coordinates of k are in the reciprocal axes of the conventional cell.", "The remaining notes are on the crystal's structure and ground state.", "The gap in r²SCAN is typically 20 to 30% too narrow, by our tests."], "caution": "Some of these results are doubtful; see the notes after them.", "values": {"electron_mass_mₑ": 6.1, "electron_masses_by_direction_mₑ": {"along b": 4.5, "at 13° from c": 5.4, "at 13° from the normal to the bc plane": 12}, "electron_density_of_states_mass_mₑ": 3.0, "effective_density_of_conduction_states_at_300_K_per_cm3": 1.3e+20, "conduction_bottom_at": "Γ", "distance_to_the_next_conduction_band_eV": 0.0, "hole_mass_mₑ": 11, "hole_masses_by_direction_mₑ": {"normal to the bc plane": 8.7, "along b": 11, "along c": 15}, "hole_density_of_states_mass_mₑ": 9.5, "effective_density_of_valence_states_at_300_K_per_cm3": 7.4e+20, "valence_top_at": "zone-boundary point k = (0.5, 0.5, 0)", "distance_to_the_next_valence_band_eV": 0.0}, "structure": {"cell": {"a": 8.786, "b": 7.904, "c": 12.904, "beta": 131.67}, "sites": [["La", "4e", 0.0435, 0.1772, 0.234], ["Cd", "4e", 0.485, 0.5903, 0.876], ["B", "4e", 0.0847, 0.6729, 0.6012], ["B", "4e", 0.1478, 0.6032, 0.9996], ["B", "4e", 0.2745, 0.0304, 0.0567], ["B", "4e", 0.3405, 0.5795, 0.257], ["B", "4e", 0.4755, 0.1747, 0.908], ["O", "4e", 0.0242, 0.7301, 0.9823], ["O", "4e", 0.0949, 0.1098, 0.9228], ["O", "4e", 0.1259, 0.5533, 0.8902], ["O", "4e", 0.1989, 0.7149, 0.2272], ["O", "4e", 0.2213, 0.5297, 0.6383], ["O", "4e", 0.2954, 0.535, 0.1282], ["O", "4e", 0.313, 0.0744, 0.8067], ["O", "4e", 0.3279, 0.6205, 0.5148], ["O", "4e", 0.4233, 0.1693, 0.4226], ["O", "4e", 0.4501, 0.1416, 0.1408]], "relaxed_in": "r²SCAN", "starting_structure": "a measured one from the Crystallography Open Database"}, "ground_state": {"method": "r²SCAN", "program": "dft", "energy_above_hull_meV_per_atom": 0, "magnetic_order": "none"}, "notes_on_the_results": {"notes": ["Two bands meet at the valence top, to within 5 meV."], "on_the_method": {"known_error": "We have no test on bands as narrow as its electrons' and holes', whose masses depend strongly on the functional, and whose real carriers often hop as small polarons."}}, "run_times": {"this_property": ["r²SCAN single point with band energies, 6 runs (68 atoms, 3×3×3 k-mesh): from 13 s (bands at 1 k-point) to 2.2 min (bands at 320 k-points) on 16 vCPUs (AMD EPYC), summing to 6.8 min.", "BoltzTraP2, band interpolation and Boltzmann transport (68 atoms, 39 bands, 259 irreducible k-points): 10 s on 4 vCPUs (AMD EPYC).", "Together these used 1.8 vCPU-hours."]}}